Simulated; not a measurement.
{"formula": "NH4Y(SO4)2·H2O", "space_group": "P2_1/c", "property": "orbital make-up of the electronic states", "method": {"name": "r²SCAN, with Löwdin's projections of the states", "program": "our DFT code", "known_error": "In our tests on 61 crystals, our DFT code and VASP agreed within 0.05 eV on a centre and 1 point on a share nine times in ten, but another choice of orbitals often changes a share by 10 to 60% of itself, and typically moves a centre by 0.1 eV, or by 0.3 for an early metal's d and 0.7 for a metal's p."}, "notes": ["Our DFT code projects the states on free atoms' orbitals, made orthogonal by Löwdin's method, and our own script averages over energy, so counts and shares are approximate.", "A shell's centre is the mean energy of the middle 80% of its filled states, over all its element's atoms, and its marks are the means around their 10% and 90% points. Its count includes its share of the bonds, so a formally empty shell has one too.", "What a shell has below the lowest energy that is counted, as in the 2s bands of N, O and F, is left out, so its count can be short.", "Energies are from the valence-band top, and states are counted down to −12 eV. A shell may have gaps between its marks, so its centre is a mean and needn't be a level. Weight in a distant band can pull a mark far out, and the centre too.", "The shares of the highest filled and the lowest empty state are means over any states that are degenerate with them. Those within 0.3 eV can differ, since a flatter band nearby can outweigh that state.", "The rest of the states lies in shells that aren't named, such as most elements' outer s, or in no orbital, as between the atoms. At the lowest empty state it is so large that the named shells are a poor description. Most metals' empty p shells aren't projected on, so their neighbours' counts and shares take in part of that weight.", "The d shell of Y is wide enough to take in part of the neighbours' states, so its weight in the filled states can be too high.", "The remaining notes are on the crystal's structure and ground state.", "The gap in r²SCAN is typically 20 to 30% too narrow, by our tests."], "values": {"filled_shells": {"N 2p": {"electrons_per_atom": 4.2, "centre_eV": -6.72, "lower_mark_eV": -7.1, "upper_mark_eV": -4.9}, "H 1s": {"electrons_per_atom": 0.4, "centre_eV": -6.91, "lower_mark_eV": -7.5, "upper_mark_eV": -5.3}, "Y 4d": {"electrons_per_atom": 1.1, "centre_eV": -3.98, "lower_mark_eV": -7.8, "upper_mark_eV": -0.8}, "S 3p": {"electrons_per_atom": 1.2, "centre_eV": -5.93, "lower_mark_eV": -6.7, "upper_mark_eV": -4.0}, "O 2p": {"electrons_per_atom": 4.9, "centre_eV": -2.79, "lower_mark_eV": -6.7, "upper_mark_eV": -0.3}}, "shares_within_0.3_eV_of_the_valence_band_top_percent": {"O 2p": 98, "Y 4d": 1, "the rest": 1}, "shares_within_0.3_eV_of_the_conduction_band_bottom_percent": {"Y 4d": 82, "O 2p": 6, "S 3p": 3, "H 1s": 2, "the rest": 7}, "shares_of_the_highest_filled_state_percent": {"O 2p": 98, "N 2p": 1, "Y 4d": 1, "the rest": 1}, "shares_of_the_lowest_empty_state_percent": {"H 1s": 28, "O 2p": 2, "Y 4d": 1, "the rest": 68}}, "structure": {"cell": {"a": 10.199, "b": 8.357, "c": 10.286, "beta": 119.42}, "sites": [["N", "4e", 0.2076, 0.1684, 0.1769], ["H", "4e", 0.1002, 0.1723, 0.1606], ["H", "4e", 0.232, 0.0578, 0.1519], ["H", "4e", 0.2829, 0.1988, 0.2863], ["H", "4e", 0.2168, 0.2521, 0.1097], ["H", "4e", 0.3117, 0.5238, 0.4689], ["H", "4e", 0.4373, 0.5584, 0.6293], ["Y", "4e", 0.2551, 0.6386, 0.0379], ["S", "4e", 0.0584, 0.6362, 0.1838], ["S", "4e", 0.494, 0.2063, 0.5985], ["O", "4e", 0.074, 0.7423, 0.5863], ["O", "4e", 0.079, 0.7119, 0.3224], ["O", "4e", 0.0948, 0.066, 0.394], ["O", "4e", 0.1744, 0.514, 0.214], ["O", "4e", 0.3335, 0.5851, 0.5578], ["O", "4e", 0.3765, 0.6233, 0.9001], ["O", "4e", 0.4017, 0.0893, 0.6266], ["O", "4e", 0.4033, 0.2093, 0.9577], ["O", "4e", 0.4476, 0.678, 0.2763]], "relaxed_in": "r²SCAN", "starting_structure": "a measured one from the Crystallography Open Database"}, "ground_state": {"method": "r²SCAN", "program": "our DFT code", "energy_above_hull_meV_per_atom": 0, "magnetic_order": "none"}, "run_times": {"this_property": ["Our DFT code, r²SCAN single point with density of states (76 atoms, 3×3×3 k-mesh, 7×7×7 k-mesh for the density of states): 3.9 min on 16 vCPUs (AMD EPYC)."]}}